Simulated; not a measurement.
{"series": "Gases in amorphous TiO₂", "what_changes": "the gas", "about": "These values are gathered from the members' own records, and the series may have further members that aren't given here. A pair of members is compared in the methods that have both. The methods disagree on it if two put it in opposite orders, each by more than any stated margin, and it's otherwise too close to tell if one is within that margin. Signs are counted likewise. A percentage is null where the mean size is within the margin. Agreement between methods doesn't show that they're right.", "quantities": [{"quantity": "the energy of solution at the lowest site, above the free gas, in eV", "methods_and_checks": ["Plane-wave PAW DFT in VASP 6.6.1, at Γ, as medians over up to five periodic amorphous cells of about 100 to 150 atoms, each with one whole, neutral molecule or atom of the gas. The cells were quenched by a learned potential, or built by bond switching with an assumed chemistry, and then relaxed by DFT. A learned potential proposed the sites and paths, with N₂ standing in for O₂ and NO, and r²SCAN+rVV10 converged those that decide. The other methods are single points at its structures, and r²SCAN alone lacks long-range dispersion. There is no zero-point or thermal term. Only the whole gas is followed. One that reacts with a film may be held more tightly, or pass through in another form, which these values leave out. r²SCAN+rVV10's medians, with zero-point energy, were compared with measurements by marks that were set beforehand. For He, Ne, H₂, O₂, Ar and N₂ in plain, melt-quenched amorphous SiO₂ they're 0.07 eV from silica glass's heats of solution on average, and five bind too strongly. That passes the mark of 0.1 eV, but is 64% of their mean size, so it shows little more than that they're small. SiO₂ of ordinary density that was built by bond switching does the same. No other member was checked."], "members": [{"member": "He", "note": "In 5 of 5 cells, r²SCAN+rVV10 gives 0.08, 0.02, 0.13, 0.12 and 0.15.", "r²SCAN+rVV10": 0.12, "rev-vdW-DF2": 0.16, "PBE0-D3(BJ)": 0.12, "r²SCAN": 0.19}, {"member": "Ne", "note": "In 5 of 5 cells, r²SCAN+rVV10 gives 0.11, -0.05, 0.17, 0.16 and 0.21.", "r²SCAN+rVV10": 0.16, "rev-vdW-DF2": 0.34, "PBE0-D3(BJ)": 0.31, "r²SCAN": 0.31}, {"member": "Ar", "note": "In 5 of 5 cells, r²SCAN+rVV10 gives 0.85, 0.38, 1.17, 1.04 and 1.14.", "r²SCAN+rVV10": 1.04, "rev-vdW-DF2": 1.21, "PBE0-D3(BJ)": 1.04, "r²SCAN": 1.36}, {"member": "H₂", "note": "In 5 of 5 cells, r²SCAN+rVV10 gives 0.01, -0.01, 0.18, 0.12 and 0.17.", "r²SCAN+rVV10": 0.12, "rev-vdW-DF2": 0.18, "PBE0-D3(BJ)": 0.05, "r²SCAN": 0.24}, {"member": "H₂O", "note": "In 5 of 5 cells, r²SCAN+rVV10 gives -1.04, -0.79, -0.72, -0.82 and -0.57. Doubts: the gas sometimes reacted with the film in DFT.", "r²SCAN+rVV10": -0.79, "rev-vdW-DF2": -0.58, "PBE0-D3(BJ)": -0.69, "r²SCAN": -0.51}, {"member": "N₂", "note": "In 5 of 5 cells, r²SCAN+rVV10 gives 0.77, 0.32, 1.22, 1.07 and 1.17.", "r²SCAN+rVV10": 1.07, "rev-vdW-DF2": 1.23, "PBE0-D3(BJ)": 1.07, "r²SCAN": 1.43}, {"member": "O₂", "note": "In 5 of 5 cells, r²SCAN+rVV10 gives 0.50, 0.05, 0.88, 0.76 and 0.81.", "r²SCAN+rVV10": 0.76, "rev-vdW-DF2": 0.94, "PBE0-D3(BJ)": 0.97, "r²SCAN": 1.1}], "agreement": {"margin": 0.05, "all methods but r²SCAN": {"on_each_member's_sign": {"agree": 6, "disagree": 0, "too_close_to_tell": 1}, "on_each_pair's_order": {"agree": 17, "disagree": 0, "too_close_to_tell": 4}}, "all methods": {"on_each_member's_sign": {"agree": 6, "disagree": 0, "too_close_to_tell": 1}, "on_each_pair's_order": {"agree": 17, "disagree": 0, "too_close_to_tell": 4}}, "rev-vdW-DF2 against r²SCAN+rVV10": {"on_each_member's_sign": {"agree": 7, "disagree": 0}, "on_each_pair's_order": {"agree": 17, "disagree": 0, "too_close_to_tell": 4}, "mean_difference": 0.143, "mean_absolute_difference_as_percent_of_the_mean_size": 24.6, "mean_absolute_difference_in_changes_between_members_as_percent_of_their_mean_size": 9.6}, "PBE0-D3(BJ) against r²SCAN+rVV10": {"on_each_member's_sign": {"agree": 6, "disagree": 0, "too_close_to_tell": 1}, "on_each_pair's_order": {"agree": 17, "disagree": 0, "too_close_to_tell": 4}, "mean_difference": 0.0557, "mean_absolute_difference_as_percent_of_the_mean_size": 13.1, "mean_absolute_difference_in_changes_between_members_as_percent_of_their_mean_size": 15.4}, "r²SCAN against r²SCAN+rVV10": {"on_each_member's_sign": {"agree": 7, "disagree": 0}, "on_each_pair's_order": {"agree": 17, "disagree": 0, "too_close_to_tell": 4}, "mean_difference": 0.234, "mean_absolute_difference_as_percent_of_the_mean_size": 40.4, "mean_absolute_difference_in_changes_between_members_as_percent_of_their_mean_size": 18.4}}}, {"quantity": "the barrier to permeation, which is the highest energy on the lowest endless path minus the free gas's, in eV", "methods_and_checks": ["Plane-wave PAW DFT in VASP 6.6.1, at Γ, as medians over up to five periodic amorphous cells of about 100 to 150 atoms, each with one whole, neutral molecule or atom of the gas. The cells were quenched by a learned potential, or built by bond switching with an assumed chemistry, and then relaxed by DFT. A learned potential proposed the sites and paths, with N₂ standing in for O₂ and NO, and r²SCAN+rVV10 converged those that decide. The other methods are single points at its structures, and r²SCAN alone lacks long-range dispersion. There is no zero-point or thermal term. Only the whole gas is followed. One that reacts with a film may be held more tightly, or pass through in another form, which these values leave out. r²SCAN+rVV10's medians, with zero-point energy, were compared with measurements by marks that were set beforehand. Plain, melt-quenched amorphous SiO₂ passes, against silica glass. For He, Ne, H₂, O₂, Ar and N₂ the barriers to diffusion are off by 0.11 eV (14%) on average, and the permeabilities, at 200 to 1,000 °C, by a factor of 5. With Kr too, the permeabilities' activation energies are off by 0.16 eV (19%). Ar's barriers are too high, and O₂'s and N₂'s too low. SiO₂ of ordinary density that was built by bond switching is too open: its permeabilities are about 30 times too high, and their activation energies just miss their mark of 25%. A looser set of four barriers to diffusion, whose real films may differ from these cells, is off by 44%, and misses its mark of 35%. He's in amorphous ZrSiO₄ is within 1%, and water's is too low by under 10% in SiO₂ and by about a quarter in porous SiCOH, but H₂'s in hydrogenated carbon is six times too high. Against membranes that probably have pores or defects, with no mark, the activation energies of He and H₂ in SiC:H are six to eight times too high, and in the most methylated SiCOH, He's is about 20% too high and CO₂'s a third of the measured one. So a deposited film may pass a gas far more easily than these cells do. No other member was checked."], "members": [{"member": "He", "note": "In 5 of 5 cells, r²SCAN+rVV10 gives 1.47, 0.94, 1.27, 1.25 and 1.28. Doubts: a relaxation failed; a cell's highest top wasn't reached.", "r²SCAN+rVV10": 1.27, "rev-vdW-DF2": 1.33, "PBE0-D3(BJ)": 1.28, "r²SCAN": 1.33}, {"member": "Ne", "note": "In 5 of 5 cells, r²SCAN+rVV10 gives 2.37, 1.55, 1.96, 1.94 and 1.93. Doubts: a cell's value is only a lower bound.", "r²SCAN+rVV10": 1.94, "rev-vdW-DF2": 2.13, "PBE0-D3(BJ)": 2.11, "r²SCAN": 2.09}, {"member": "Ar", "note": "In 5 of 5 cells, r²SCAN+rVV10 gives 4.33, 3.62, 4.00, 4.32 and 3.88. Doubts: a lower path may have been missed; a cell's value is only a lower bound; a relaxation failed.", "r²SCAN+rVV10": 4.0, "rev-vdW-DF2": 4.09, "PBE0-D3(BJ)": 4.08, "r²SCAN": 4.34}, {"member": "H₂", "note": "In 5 of 5 cells, r²SCAN+rVV10 gives 1.72, 1.22, 1.56, 1.42 and 1.44. Doubts: the gas sometimes reacted with the film in DFT; a lower path may have been missed.", "r²SCAN+rVV10": 1.44, "rev-vdW-DF2": 1.49, "PBE0-D3(BJ)": 1.4, "r²SCAN": 1.57}, {"member": "H₂O", "note": "In 5 of 5 cells, r²SCAN+rVV10 gives 2.10, 0.79, 1.54, 1.31 and 1.40. Doubts: the gas sometimes reacted with the film in DFT; in DFT the gas reacts on its path; a lower path may have been missed.", "r²SCAN+rVV10": 1.4, "rev-vdW-DF2": 1.57, "PBE0-D3(BJ)": 1.51, "r²SCAN": 1.69}, {"member": "N₂", "note": "In 5 of 5 cells, r²SCAN+rVV10 gives 4.32, 3.20, 3.95, 3.67 and 4.01. Doubts: a lower path may have been missed; a cell's value is only a lower bound; a cell's value may be too low.", "r²SCAN+rVV10": 3.95, "rev-vdW-DF2": 3.92, "PBE0-D3(BJ)": 4.01, "r²SCAN": 4.34}, {"member": "O₂", "note": "In 5 of 5 cells, r²SCAN+rVV10 gives 3.39, 2.52, 3.48, 3.07 and 3.16. Doubts: a relaxation failed; the gas is partly an ion; spin has passed to the film; a cell's value is only a lower bound; a lower path may have been missed.", "r²SCAN+rVV10": 3.16, "rev-vdW-DF2": 3.15, "PBE0-D3(BJ)": 3.91, "r²SCAN": 3.53}], "agreement": {"margin": 0.05, "all methods but r²SCAN": {"on_each_member's_sign": {"agree": 7, "disagree": 0}, "on_each_pair's_order": {"agree": 19, "disagree": 0, "too_close_to_tell": 2}}, "all methods": {"on_each_member's_sign": {"agree": 7, "disagree": 0}, "on_each_pair's_order": {"agree": 19, "disagree": 0, "too_close_to_tell": 2}}, "rev-vdW-DF2 against r²SCAN+rVV10": {"on_each_member's_sign": {"agree": 7, "disagree": 0}, "on_each_pair's_order": {"agree": 19, "disagree": 0, "too_close_to_tell": 2}, "mean_difference": 0.0743, "mean_absolute_difference_as_percent_of_the_mean_size": 3.5, "mean_absolute_difference_in_changes_between_members_as_percent_of_their_mean_size": 7.1}, "PBE0-D3(BJ) against r²SCAN+rVV10": {"on_each_member's_sign": {"agree": 7, "disagree": 0}, "on_each_pair's_order": {"agree": 19, "disagree": 0, "too_close_to_tell": 2}, "mean_difference": 0.163, "mean_absolute_difference_as_percent_of_the_mean_size": 7.1, "mean_absolute_difference_in_changes_between_members_as_percent_of_their_mean_size": 18.3}, "r²SCAN against r²SCAN+rVV10": {"on_each_member's_sign": {"agree": 7, "disagree": 0}, "on_each_pair's_order": {"agree": 19, "disagree": 0, "too_close_to_tell": 2}, "mean_difference": 0.247, "mean_absolute_difference_as_percent_of_the_mean_size": 10.1, "mean_absolute_difference_in_changes_between_members_as_percent_of_their_mean_size": 11.1}}}, {"quantity": "the barrier to diffusion, which is the highest energy on the lowest endless path minus the lowest site's, in eV", "methods_and_checks": ["Plane-wave PAW DFT in VASP 6.6.1, at Γ, as medians over up to five periodic amorphous cells of about 100 to 150 atoms, each with one whole, neutral molecule or atom of the gas. The cells were quenched by a learned potential, or built by bond switching with an assumed chemistry, and then relaxed by DFT. A learned potential proposed the sites and paths, with N₂ standing in for O₂ and NO, and r²SCAN+rVV10 converged those that decide. The other methods are single points at its structures, and r²SCAN alone lacks long-range dispersion. There is no zero-point or thermal term. Only the whole gas is followed. One that reacts with a film may be held more tightly, or pass through in another form, which these values leave out. r²SCAN+rVV10's medians, with zero-point energy, were compared with measurements by marks that were set beforehand. Plain, melt-quenched amorphous SiO₂ passes, against silica glass. For He, Ne, H₂, O₂, Ar and N₂ the barriers to diffusion are off by 0.11 eV (14%) on average, and the permeabilities, at 200 to 1,000 °C, by a factor of 5. With Kr too, the permeabilities' activation energies are off by 0.16 eV (19%). Ar's barriers are too high, and O₂'s and N₂'s too low. SiO₂ of ordinary density that was built by bond switching is too open: its permeabilities are about 30 times too high, and their activation energies just miss their mark of 25%. A looser set of four barriers to diffusion, whose real films may differ from these cells, is off by 44%, and misses its mark of 35%. He's in amorphous ZrSiO₄ is within 1%, and water's is too low by under 10% in SiO₂ and by about a quarter in porous SiCOH, but H₂'s in hydrogenated carbon is six times too high. Against membranes that probably have pores or defects, with no mark, the activation energies of He and H₂ in SiC:H are six to eight times too high, and in the most methylated SiCOH, He's is about 20% too high and CO₂'s a third of the measured one. So a deposited film may pass a gas far more easily than these cells do. No other member was checked."], "members": [{"member": "He", "note": "In 5 of 5 cells, r²SCAN+rVV10 gives 1.39, 0.92, 1.14, 1.12 and 1.13. Doubts: a relaxation failed; a cell's highest top wasn't reached.", "r²SCAN+rVV10": 1.13, "rev-vdW-DF2": 1.15, "PBE0-D3(BJ)": 1.15, "r²SCAN": 1.13}, {"member": "Ne", "note": "In 5 of 5 cells, r²SCAN+rVV10 gives 2.26, 1.60, 1.78, 1.78 and 1.71. Doubts: a cell's value is only a lower bound.", "r²SCAN+rVV10": 1.78, "rev-vdW-DF2": 1.75, "PBE0-D3(BJ)": 1.81, "r²SCAN": 1.78}, {"member": "Ar", "note": "In 5 of 5 cells, r²SCAN+rVV10 gives 3.48, 3.24, 2.83, 3.28 and 2.75. Doubts: a lower path may have been missed; a cell's value is only a lower bound; a relaxation failed.", "r²SCAN+rVV10": 3.24, "rev-vdW-DF2": 3.09, "PBE0-D3(BJ)": 3.35, "r²SCAN": 3.25}, {"member": "H₂", "note": "In 5 of 5 cells, r²SCAN+rVV10 gives 1.71, 1.23, 1.37, 1.30 and 1.27. Doubts: the gas sometimes reacted with the film in DFT; a lower path may have been missed.", "r²SCAN+rVV10": 1.3, "rev-vdW-DF2": 1.28, "PBE0-D3(BJ)": 1.3, "r²SCAN": 1.3}, {"member": "H₂O", "note": "In 5 of 5 cells, r²SCAN+rVV10 gives 3.14, 1.58, 2.26, 2.13 and 1.98. Doubts: the gas sometimes reacted with the film in DFT; in DFT the gas reacts on its path; a lower path may have been missed.", "r²SCAN+rVV10": 2.13, "rev-vdW-DF2": 2.16, "PBE0-D3(BJ)": 2.11, "r²SCAN": 2.13}, {"member": "N₂", "note": "In 5 of 5 cells, r²SCAN+rVV10 gives 3.55, 2.88, 2.73, 2.61 and 2.84. Doubts: a lower path may have been missed; a cell's value is only a lower bound; a cell's value may be too low.", "r²SCAN+rVV10": 2.84, "rev-vdW-DF2": 2.79, "PBE0-D3(BJ)": 2.83, "r²SCAN": 2.82}, {"member": "O₂", "note": "In 5 of 5 cells, r²SCAN+rVV10 gives 2.89, 2.47, 2.61, 2.31 and 2.35. Doubts: a relaxation failed; the gas is partly an ion; spin has passed to the film; a cell's value is only a lower bound; a lower path may have been missed.", "r²SCAN+rVV10": 2.47, "rev-vdW-DF2": 2.34, "PBE0-D3(BJ)": 2.82, "r²SCAN": 2.5}], "agreement": {"margin": 0.05, "all methods but r²SCAN": {"on_each_member's_sign": {"agree": 7, "disagree": 0}, "on_each_pair's_order": {"agree": 20, "disagree": 0, "too_close_to_tell": 1}}, "all methods": {"on_each_member's_sign": {"agree": 7, "disagree": 0}, "on_each_pair's_order": {"agree": 20, "disagree": 0, "too_close_to_tell": 1}}, "rev-vdW-DF2 against r²SCAN+rVV10": {"on_each_member's_sign": {"agree": 7, "disagree": 0}, "on_each_pair's_order": {"agree": 21, "disagree": 0}, "mean_difference": -0.0471, "mean_absolute_difference_as_percent_of_the_mean_size": 2.9, "mean_absolute_difference_in_changes_between_members_as_percent_of_their_mean_size": 8.6}, "PBE0-D3(BJ) against r²SCAN+rVV10": {"on_each_member's_sign": {"agree": 7, "disagree": 0}, "on_each_pair's_order": {"agree": 20, "disagree": 0, "too_close_to_tell": 1}, "mean_difference": 0.0686, "mean_absolute_difference_as_percent_of_the_mean_size": 3.6, "mean_absolute_difference_in_changes_between_members_as_percent_of_their_mean_size": 13.7}, "r²SCAN against r²SCAN+rVV10": {"on_each_member's_sign": {"agree": 7, "disagree": 0}, "on_each_pair's_order": {"agree": 21, "disagree": 0}, "mean_difference": 0.00286, "mean_absolute_difference_as_percent_of_the_mean_size": 0.4, "mean_absolute_difference_in_changes_between_members_as_percent_of_their_mean_size": 1.7}}}]}